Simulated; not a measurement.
{"formula": "WSb3(PO4)6", "space_group": "R3", "property": "magnetic ground state among collinear orders", "method": {"name": "r²SCAN+U (U = 3 eV on W)", "program": "dft", "known_error": "On oxides and halides with a U in our tests, it told rightly whether a magnet has a net moment or is an antiferromagnet in 158 of 184, missed measured ordered moments by 0.3 μB on average, and gave an order to 10 of 11 that really have none. Its competing phases and elements may have used any of our builds. Put on one zero, their energies agreed within 0.13 meV per atom in nine of ten, but about one magnetic run in fifty ended in another state."}, "notes": ["The moments are spins alone, and a site's is that within a sphere whose radius is about 0.4 of its atom's shortest bond.", "A label such as Sb2 counts that element's sites, in the structure's order.", "The values with spin–orbit coupling rest on a further run, with no atom moved and the spins started along c. All the others leave it out."], "caution": "Some of these results are doubtful; see the notes after them.", "values": {"magnetic_order": "ferromagnetic", "kind_of_order_is_decided_in_this_method": false, "net_moment_μB_per_formula_unit": 1.0, "magnetisation_T": 0.024, "site_moments_μB": {"Sb2": 0.16, "O1": 0.06, "O2": 0.09}, "with_spin_orbit": {"sizes_of_spin_moments_μB": {"Sb": {"from": 0.0, "to": 0.16}}, "net_spin_moment_μB_per_formula_unit": 1.0}, "without_it_on_the_same_k_points": {"sizes_of_spin_moments_μB": {"Sb": {"from": 0.0, "to": 0.16}}, "net_spin_moment_μB_per_formula_unit": 1.0}, "list_of_orders": [{"order": "spins opposed in 2/3 of the Sb2–Sb2 pairs at 8.55 Å and 2/3 at 9.07 Å", "energy_meV_per_magnetic_atom": -0.2}, {"order": "spins opposed in 2/3 of the Sb2–Sb2 pairs at 8.55 Å and 1/3 at 9.07 Å", "energy_meV_per_magnetic_atom": -0.1}, {"order": "spins opposed in none of the Sb2–Sb2 pairs at 8.55 Å and all at 9.07 Å", "energy_meV_per_magnetic_atom": 0.0}, {"order": "parallel spins", "energy_meV_per_magnetic_atom": 0}]}, "structure": {"cell": {"a": 8.549, "c": 22.834}, "sites": [["W", "3a", 0, 0, 0.0006], ["Sb", "3a", 0, 0, 0.2083], ["Sb", "3a", 0, 0, 0.4939], ["Sb", "3a", 0, 0, 0.7075], ["P", "9b", 0.0131, 0.2836, 0.1037], ["P", "9b", 0.039, 0.6699, 0.2661], ["O", "9b", 0.0069, 0.1873, 0.4364], ["O", "9b", 0.0488, 0.8074, 0.5424], ["O", "9b", 0.0506, 0.2092, 0.1604], ["O", "9b", 0.0678, 0.2031, 0.0508], ["O", "9b", 0.0793, 0.5143, 0.4308], ["O", "9b", 0.1717, 0.7123, 0.9233], ["O", "9b", 0.179, 0.7175, 0.6224], ["O", "9b", 0.1827, 0.7501, 0.3124]], "relaxed_in": "r²SCAN+U (U = 3 eV on W)", "starting_structure": "a calculated one from the Alexandria database"}, "ground_state": {"method": "r²SCAN+U", "program": "dft", "energy_above_hull_meV_per_atom": 45}, "notes_on_the_results": {"notes": ["By their coarse meshes of k-points, the list's energies can be several meV off.", "Started from a learned potential's guess instead, DFT relaxes the crystal into another form, with space group P1 and 13.77 Å³ per atom, which is 23 meV per atom lower, and which the energy above the hull doesn't count. That form is ferromagnetic, with moments of up to 0.45 μB within atomic spheres.", "The magnetic order is undecided, since the lowest states are too close to rank with confidence. One of them has opposed spins and no net moment, and the values are for another. The spins lie 8.5 Å or more apart and hardly couple, so they would be paramagnetic at all but the lowest temperatures.", "No state is clearly lower than this one, of those found from five collinear starts. The list's distances and energies, per magnetic atom, are from rougher runs with fewer k-points, on the structure relaxed from parallel spins. With the full k-points, and relaxed only where that promised a gain, the best other state lies 0.2 meV per magnetic atom lower. That is so slight that parallel spins are shown by convention. The gap depends on the order: in r²SCAN+U and on the same k-points, another state, with opposed spins and no net moment, has a gap that is 0.07 eV wider. The list leaves out the state without moments, which lies at +37. The atoms that count as magnetic here are 1/3 of the Sb and 1/8 of the O.", "Where a spin is spread over several atoms, as here, the gap in r²SCAN+U was mostly from a tenth to nearly all of HSE06's in our tests."]}}